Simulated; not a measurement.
{"formula": "WCo2B4", "space_group": "Immm", "property": "Bader charges", "method": {"name": "r²SCAN, with Bader's analysis of the density", "program": "our DFT code", "known_error": "In our tests on over 100 crystals, our DFT code's and VASP's mean charges of an element differed by 0.01 e in the median, and by about 0.3 e at most, in perchlorates, where our DFT code's match a calculation with all the electrons."}, "notes": ["Sites are numbered by element in the order of the structure's list, and are given only where an element's atoms differ by 0.05 e or more.", "A Bader charge is not an oxidation state: in a salt it's usually smaller, and in an alloy it also counts how the atoms share the space.", "Our own script averages the atoms' charges, and gives any maximum of the density on a bond between two like atoms of a non-metal or metalloid to those atoms.", "Electrons between the atoms, as in an electride, count as an atom's unless the density has a maximum there.", "The values leave out spin–orbit coupling.", "The remaining notes are on the crystal's structure and ground state.", "r²SCAN puts the magnetic metals Cr, Fe and Co too low in energy beside many of their compounds, so one that has been made can seem unstable, most of all where that element is among its competing phases."], "values": {"mean_charges_e": {"W": 1.25, "Co": 0.26, "B": -0.44}, "charges_of_unlike_sites_e": {"B1": -0.65, "B2": -0.24}, "mean_basin_volumes_Å3": {"W": 11.1, "Co": 9.0, "B": 6.9}}, "structure": {"cell": {"a": 3.011, "b": 3.057, "c": 12.358}, "sites": [["W", "2a", 0, 0, 0], ["Co", "4j", 0.5, 0, 0.1854], ["B", "4i", 0, 0, 0.4251], ["B", "4j", 0.5, 0, 0.3478]], "relaxed_in": "r²SCAN", "starting_structure": "a calculated one, made by putting other elements into a structure from the Materials Project or the Crystallography Open Database and relaxing it with the learned potential PET-OMat"}, "ground_state": {"method": "r²SCAN", "program": "our DFT code", "energy_above_hull_meV_per_atom": 36, "magnetic_order": "none"}, "run_times": {"this_property": ["Our DFT code, r²SCAN single point with Bader charges (7 atoms, 1,600 k-points): 28 s on 4 vCPUs (AMD EPYC)."]}}